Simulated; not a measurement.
{"formula": "BaLaGaO4", "space_group": "P2_1/m", "property": "electric field gradients and quadrupole couplings", "method": {"name": "r²SCAN", "program": "dft", "known_error": "In our tests on 74 crystals, 83 quadrupole couplings of various elements lay typically 10% from the measured ones, and within 25% four times in five, though small ones can be far off."}, "notes": ["The gradients are for atoms at rest. Vzz is the tensor's principal value of largest size. A coupling is the size of eQVzz/h, for the isotope's tabulated quadrupole moment Q (Stone, IAEA, INDC(NDS)-0833, 2021). A site's number counts its element's sites in the structure's order.", "The remaining notes are on the crystal's structure and ground state.", "The gap in r²SCAN is typically 20 to 30% too narrow, by our tests."], "caution": "Some of these results are doubtful; see the notes after them.", "values": {"sites": {"Ba": {"Vzz_1e21_V_per_m2": -11.9, "asymmetry": 0.25, "isotope": "137Ba", "quadrupole_coupling_size_MHz": 67.7, "highest_NQR_line_MHz": 34.2}, "La": {"Vzz_1e21_V_per_m2": 13.1, "asymmetry": 1.0, "isotope": "139La", "quadrupole_coupling_size_MHz": 65.1, "highest_NQR_line_MHz": 12.4}, "Ga": {"Vzz_1e21_V_per_m2": -3.48, "asymmetry": 0.63, "Vzz_axis": "along a", "isotope": "69Ga", "quadrupole_coupling_size_MHz": 14.4, "highest_NQR_line_MHz": 7.65}, "O1": {"Vzz_1e21_V_per_m2": 5.61, "asymmetry": 0.36, "isotope": "17O", "quadrupole_coupling_size_MHz": 3.47, "highest_NQR_line_MHz": 1.02}, "O2": {"Vzz_1e21_V_per_m2": 4.75, "asymmetry": 0.29, "isotope": "17O", "quadrupole_coupling_size_MHz": 2.94, "highest_NQR_line_MHz": 0.867}, "O3": {"Vzz_1e21_V_per_m2": 4.67, "asymmetry": 0.33, "isotope": "17O", "quadrupole_coupling_size_MHz": 2.89, "highest_NQR_line_MHz": 0.849}}}, "structure": {"cell": {"a": 5.876, "b": 5.872, "c": 7.283, "beta": 108.27}, "sites": [["Ba", "2e", 0.2078, 0.25, 0.4284], ["La", "2e", 0.2924, 0.25, 0.957], ["Ga", "2e", 0.7472, 0.25, 0.8164], ["O", "2e", 0.9427, 0.25, 0.6624], ["O", "2e", 0.9457, 0.25, 0.0698], ["O", "4f", 0.4682, 0.5115, 0.2178]], "relaxed_in": "r²SCAN", "starting_structure": "a calculated one from the Alexandria database"}, "ground_state": {"method": "r²SCAN", "program": "dft", "energy_above_hull_meV_per_atom": 96, "magnetic_order": "none"}, "notes_on_the_results": {"notes": ["By Löwdin's projections, Ga's p orbital along the axis of Vzz holds 0.48 electrons, and the two across it 0.47 each on average. These counts move charge from anions to cations, so they compare only between sites with like neighbours, and to about 0.03 electron. In our tests an imbalance of under 0.2 electron followed the gradient poorly.", "Where the asymmetry is near 1, Vzz's sign and axis say little.", "The remaining notes are on the crystal's structure and ground state.", "The crystal lies 96 meV per atom above another structure of this formula, a measured one (COD 2002565) in space group P2_12_12_1."]}, "run_times": {"this_property": ["r²SCAN single point with electric field gradients (14 atoms, 160 k-points): 24 s on 4 vCPUs (AMD EPYC).", "r²SCAN single point (14 atoms, 160 k-points): 27 s on 4 vCPUs (AMD EPYC).", "Together these used 3.4 vCPU-minutes."]}}